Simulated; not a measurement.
{"formula": "YPS4", "space_group": "C2/m", "property": "Bader charges", "method": {"name": "r²SCAN+rVV10, with Bader's analysis of the density", "program": "our DFT code", "known_error": "In our tests on over 100 crystals, our DFT code's and VASP's mean charges of an element differed by 0.01 e in the median, and by about 0.3 e at most, in perchlorates, where our DFT code's match a calculation with all the electrons."}, "notes": ["Sites are numbered by element in the order of the structure's list, and are given only where an element's atoms differ by 0.05 e or more.", "A Bader charge is not an oxidation state: in a salt it's usually smaller, and in an alloy it also counts how the atoms share the space.", "Our own script averages the atoms' charges, and gives any maximum of the density on a bond between two like atoms of a non-metal or metalloid to those atoms.", "The remaining notes are on the crystal's structure and ground state.", "The gap in r²SCAN+rVV10 is typically 20 to 30% too narrow, by our tests."], "caution": "The crystal's structure or ground state is in some doubt; see the notes after the results.", "values": {"mean_charges_e": {"Y": 2.05, "P": 1.59, "S": -0.91}, "charges_of_unlike_sites_e": {"S1": -0.9, "S2": -0.98, "S3": -0.88}, "mean_basin_volumes_Å3": {"Y": 15.0, "P": 10.2, "S": 30.9}}, "structure": {"cell": {"a": 11.349, "b": 8.407, "c": 6.253, "beta": 93.81}, "sites": [["Y", "4g", 0, 0.2449, 0], ["P", "4i", 0.1985, 0, 0.8123], ["S", "4i", 0.1537, 0, 0.1283], ["S", "4i", 0.3833, 0, 0.7935], ["S", "8j", 0.1357, 0.2001, 0.6688]], "relaxed_in": "r²SCAN+rVV10", "starting_structure": "a calculated one from the Open Quantum Materials Database"}, "ground_state": {"method": "r²SCAN+rVV10", "program": "our DFT code", "energy_above_hull_meV_per_atom": 85, "magnetic_order": "none"}, "notes_on_the_results": {"notes": ["The remaining notes are on the crystal's structure and ground state.", "The crystal lies 85 meV per atom above another structure of this formula, a measured one (COD 1536859) in space group I4_1/acd."]}, "run_times": {"this_property": ["Our DFT code, r²SCAN+rVV10 single point with Bader charges (12 atoms, 144 k-points): 11 s on 16 vCPUs (Intel Xeon)."]}}